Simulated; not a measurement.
{"formula": "CaFeAgP", "space_group": "P4/nmm", "property": "electric field gradients and quadrupole couplings", "method": {"name": "r²SCAN", "program": "dft", "known_error": "In our tests on 74 crystals, none a known magnet or with a U, 83 quadrupole couplings lay typically 10% from the measured ones, but small ones can be far off, and in four salts with nearly degenerate d orbitals Fe's Mössbauer splittings were mostly 1.6 to 3 times too large."}, "notes": ["The gradients are for atoms at rest. Vzz is the tensor's principal value of largest size. A coupling is the size of eQVzz/h, for the isotope's tabulated quadrupole moment Q (Stone, IAEA, INDC(NDS)-0833, 2021).", "The gradients are those of the magnetic state, whose order, uneven filling of the orbitals or slight distortion can give a site a gradient or an asymmetry that the structure's symmetry forbids. Where it makes a site's atoms differ, the largest is given. An NQR line leaves out the hyperfine field of that order, which would split it.", "The remaining notes are on the crystal's structure and ground state.", "r²SCAN puts the magnetic metals Cr, Fe and Co too low in energy beside many of their compounds, so one that has been made can seem unstable, most of all where that element is among its competing phases.", "In square sheets of Fe in tetrahedra, r²SCAN gives moments that are too large, and often a gap. Real crystals with such sheets are mostly metals, with smaller moments or, as in FeSe and LiFeAs, no magnetic order.", "r²SCAN can give a metal moments that are too large, or that the real one lacks, and can choose the wrong order."], "caution": "Some of these results are doubtful; see the notes after them.", "values": {"sites": {"Ca": {"Vzz_1e21_V_per_m2": -1.81, "asymmetry": 0.04, "Vzz_axis": "along c", "isotope": "43Ca", "quadrupole_coupling_size_MHz": 1.78, "highest_NQR_line_MHz": 0.382}, "Fe": {"Vzz_1e21_V_per_m2": 0.96, "asymmetry": 0.28}, "Ag": {"Vzz_1e21_V_per_m2": 13.2, "asymmetry": 0.0}, "P": {"Vzz_1e21_V_per_m2": 0.74, "asymmetry": 0.41}}}, "structure": {"origin_choice": 2, "cell": {"a": 3.805, "c": 10.518}, "sites": [["Ca", "2c", 0.25, 0.25, 0.249], ["Fe", "2a", 0.75, 0.25, 0], ["Ag", "2b", 0.75, 0.25, 0.5], ["P", "2c", 0.25, 0.25, 0.8759]], "relaxed_in": "r²SCAN", "starting_structure": "a calculated one from the Alexandria database"}, "ground_state": {"method": "r²SCAN", "program": "dft", "energy_above_hull_meV_per_atom": 102, "magnetic_order": "antiferromagnetic"}, "notes_on_the_results": {"notes": ["At Fe, Ag and P, a coarser mesh of k-points may change the gradient by up to a quarter, or by 0.04 × 10²¹ V/m² where it is small.", "The remaining notes are on the crystal's structure and ground state.", "In its magnetic order, a distortion strains the crystal by up to 0.9%, which is averaged out in the structure that is given."]}, "run_times": {"this_property": ["r²SCAN single point with electric field gradients, 2 runs (16 atoms, spin-polarised): 30 s (294 k-points) and 53 s (576 k-points) on 16 vCPUs (AMD EPYC)."]}}